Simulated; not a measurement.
{"formula": "K5PdAuO2", "space_group": "P4/mmm", "property": "spin–orbit splittings at the band edges", "method": {"name": "r²SCAN with spin–orbit coupling", "program": "dft", "known_error": "In our tests on 11 semiconductors with no atom heavier than tellurium, r²SCAN's split-off energies were typically 5% under the measured ones (in Carrier and Wei, arXiv:cond-mat/0403409), while its gaps are usually too narrow, and its spin splittings have had only one test against measurement (Sakano et al., arXiv:1205.3005)."}, "notes": ["The bands, and so the gap, were made self-consistent with spin–orbit coupling, with no atom moved.", "The crystal has an inversion, which with time reversal keeps every level twofold, so no band's spins are split.", "The remaining notes are on the crystal's structure and ground state.", "The ground state's two gaps alone don't show whether spin–orbit coupling has inverted the bands."], "caution": "Some of these results are doubtful; see the notes after them.", "values": {"r²SCAN_gap_without_the_coupling_eV": 0.23, "r²SCAN_gap_with_the_coupling_eV": 0.13, "valence_top_at": "Z", "conduction_bottom_at": "X", "valence_spin_splitting_meV": 0, "valence_spin_splitting_coefficient_α_eV_Å": 0, "conduction_spin_splitting_meV": 0, "conduction_spin_splitting_coefficient_α_eV_Å": 0}, "structure": {"cell": {"a": 5.229, "c": 9.108}, "sites": [["K", "1a", 0, 0, 0], ["K", "4i", 0, 0.5, 0.2873], ["Pd", "1b", 0, 0, 0.5], ["Au", "1c", 0.5, 0.5, 0], ["O", "2g", 0, 0, 0.275]], "relaxed_in": "r²SCAN+rVV10", "starting_structure": "a calculated one from the Alexandria database"}, "ground_state": {"method": "r²SCAN+rVV10", "program": "dft", "energy_above_hull_meV_per_atom": 95, "magnetic_order": "none"}, "notes_on_the_results": {"notes": ["In so narrow a gap the coupling may have inverted the bands, which this calculation doesn't check.", "Without the coupling, neither edge is a threefold level that lies clear of the other bands, so no split-off energy is given.", "The remaining notes are on the crystal's structure and ground state.", "In r²SCAN+rVV10, a gap as narrow as this crystal's is often half the real one, or less."]}, "run_times": {"this_property": ["r²SCAN single point, 2 runs (9 atoms): 6 s (36 k-points) and 11 s (150 k-points) on 4 vCPUs (Intel Xeon).", "r²SCAN single point with band energies, 2 runs (9 atoms, 100 k-points): 12 s (bands at 33 k-points) and 44 s (bands at 72 k-points) on 4 vCPUs (Intel Xeon).", "r²SCAN+SOC single point with band energies (9 atoms, 75 k-points, with a search for the band edges over many further k-points): 12 s on 16 vCPUs (Intel Xeon).", "Together these used 8.1 vCPU-minutes."]}}